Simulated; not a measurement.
{"material": "NaNbO₃/AgTaO₃ on SrTiO₃(001)", "family": "junctions of perovskite oxides", "design": {"substrate": "SrTiO3", "face": "001", "first": "NaNbO3", "second": "AgTaO3"}, "junction": "NaNbO₃/AgTaO₃ on SrTiO₃(001)", "structure": "perovskite", "substrate": "SrTiO₃", "face": "(001)", "method": {"program": "dft", "version": "0.2.0 for most permittivities and relaxations of superlattices", "settings": "PAW at 520 eV. Each layer is relaxed in r²SCAN as a strained bulk crystal. Its band edges are those of a dielectric-dependent hybrid, which is PBE0 with its share of exact exchange set once to the inverse of the layer's electronic permittivity in r²SCAN. r²SCAN adds the shifts from a finer k-mesh and from spin–orbit coupling. The potentials at the atoms of an r²SCAN superlattice line up the two layers, whose middles are held while the interfaces relax, and the barriers are the mean of its two interfaces'."}, "check_against_measurements": {"summary": "The barrier for holes was compared with five measured junctions (Schafranek et al., 2011; Treske et al., 2015; Baniecki et al., 2017; Kim et al., 2019; Hoffmann et al., 2026), which are too few for a verdict. Two of the five are photoemission values that their authors think 0.3 and 0.4 eV too small, and two more junctions were left out since laboratories disagree. Its mean error was 0.58 eV in a value, more than the measured values' mean size of 0.34 eV, and 0.43 eV in a change between two junctions, which beats predicting no change (0.73 eV) only through one of the five. Two barriers calculated as 1.1 eV were measured as 0.16 and 0.30 eV, and one calculated as −0.54 eV as 0.15 eV. HSE06, which hadn't been chosen beforehand, did better on the same five, with 0.37 eV in a value and 0.16 eV in a change. The barrier for electrons did worse than predicting no change, with a mean error of 1.2 eV on six junctions, whose values were derived from valence offsets and gaps, or from tunnelling fits that their authors call underestimates (Kim et al., 2017 and 2019; Cho et al., 2021). Alloys and the gaps are unchecked.", "properties": {"barrier for holes": {"bar": "missed, with too few cases, an error in a change of 0.43 eV, against a bar of 0.35 and 0.73 for predicting no change, and an error in a value of 0.58 eV, against a bar of 0.17", "least_change_taken_as_resolved": "0.75 eV"}}, "failed": {"barrier for electrons": "an error in a change of 0.83 eV, against a bar of 0.13 and 0.27 for predicting no change"}}, "warnings": "An alloy is one small ordered cell, the interfaces are undoped, and the atoms don't vibrate. Whether a layer could be grown, or would relax its strain, separate or take another structure, is untested. Each bulk layer keeps a centre of inversion, so a ferroelectric is calculated unpolarised. The superlattice's free planes can polarise. In five junctions with a titanate, barring their moves in the plane changed the r²SCAN line-up by up to 0.05 eV. Relaxed in the DFT code's r²SCAN, eleven alloys' lattice constants lay from 0.1% below to 0.8% above the interpolated ones, so an alloy's strains can be out by that much. Two B cations in equal amounts are in rock-salt order, whose gap may be far from a random alloy's. The layers share an AO plane at one interface and a BO₂ plane at the other, and the barriers are the mean of the two. Those planes leave no charge even where the cations' valences differ, so any electron gas is left out.", "definitions": "The barrier for electrons is the second layer's conduction edge less the first's, and that for holes is the first's valence edge less the second's. Of the four methods, the last is the result, and the only one that the check against measurements speaks of. The substrate only sets the lattice in the plane. Strain is positive under tension, against a lattice that in an alloy is interpolated linearly between calculated ones.", "barriers_from_the_first_layer_into_the_second_eV": {"r²SCAN": {"electrons": 0.488, "holes": -0.63}, "HSE06": {"electrons": 0.563, "holes": -0.511}, "dielectric-dependent hybrid": {"electrons": 0.522, "holes": -0.608}, "that hybrid with spin–orbit coupling": {"electrons": 0.521, "holes": -0.717}}, "calculated_alignment": "staggered (type II)", "layers": [{"material": "NaNbO₃", "is_an_ordered_model_of_an_alloy": false, "strains_along_the_cell_vectors_in_the_plane_percent": [0.58, 0.58], "principal_strains_in_the_plane_percent": [0.58, 0.58], "strain_along_the_growth_percent": -0.08, "mean_bonds_A": {"Nb–O": 1.987}, "mean_B_O_B_angles_degrees": {"in the plane": 157.9, "across the plane": 157.0}, "electronic_permittivity_r2scan": 5.57, "share_of_exact_exchange": 0.179, "orbitals_of_the_edges_r2scan": {"valence": {"O 2p": 0.995}, "conduction": {"O 2p": 0.017, "Nb 4d": 0.983}}, "gap_eV": {"r²SCAN": 2.445, "HSE06": 3.356, "dielectric-dependent hybrid": 3.496, "that hybrid with spin–orbit coupling": 3.481}, "structure_before_relaxing_A": {"symbols": ["O", "O", "O", "O", "O", "O", "O", "O", "O", "O", "O", "O", "Nb", "Nb", "Nb", "Nb", "Na", "Na", "Na", "Na"], "cell": [[5.524, 0.0, 0.0], [0.0, 5.524, 0.0], [0.0, 0.0, 7.739973]], "positions": [[1.2429, 1.5191, -0.193496], [4.0049, 1.2429, 0.193496], [1.5191, 4.2811, -0.193496], [4.2811, 4.0049, 0.193496], [0.276205, 0.0, 1.934993], [2.485795, 2.762, 1.934993], [1.2429, 1.5191, 4.063482], [4.0049, 1.2429, 3.67649], [1.5191, 4.2811, 4.063482], [4.2811, 4.0049, 3.67649], [-0.276205, 0.0, 5.804979], [3.038205, 2.762, 5.804979], [0.0, 0.0, 0.0], [2.762, 2.762, 0.0], [0.0, 0.0, 3.869986], [2.762, 2.762, 3.869986], [2.762, 0.0, 1.934993], [0.0, 2.762, 1.934993], [2.762, 0.0, 5.804979], [0.0, 2.762, 5.804979]]}, "structure_after_relaxing_A": {"symbols": ["O", "O", "O", "O", "O", "O", "O", "O", "O", "O", "O", "O", "Nb", "Nb", "Nb", "Nb", "Na", "Na", "Na", "Na"], "cell": [[5.524, 0.0, 0.0], [0.0, 5.524, 0.0], [0.0, 0.0, 7.760897]], "positions": [[1.195829, 1.563881, 7.481684], [3.957829, 1.198119, 0.279214], [1.566171, 4.325881, 7.481684], [4.328171, 3.960119, 0.279214], [0.389009, 0.071284, 1.940224], [2.372991, 2.833284, 1.940224], [1.195829, 1.563881, 4.159662], [3.957829, 1.198119, 3.601235], [1.566171, 4.325881, 4.159662], [4.328171, 3.960119, 3.601235], [5.134991, -0.071284, 5.820673], [3.151009, 2.690716, 5.820673], [0.0, 0.0, 0.0], [2.762, 2.762, 0.0], [0.0, 0.0, 3.880449], [2.762, 2.762, 3.880449], [2.787286, -0.127807, 1.940224], [-0.025286, 2.634193, 1.940224], [2.736714, 0.127807, 5.820673], [0.025286, 2.889807, 5.820673]]}}, {"material": "AgTaO₃", "is_an_ordered_model_of_an_alloy": false, "strains_along_the_cell_vectors_in_the_plane_percent": [-0.54, -0.54], "principal_strains_in_the_plane_percent": [-0.54, -0.54], "strain_along_the_growth_percent": 0.44, "mean_bonds_A": {"Ta–O": 1.987}, "mean_B_O_B_angles_degrees": {"in the plane": 159.7, "across the plane": 163.9}, "electronic_permittivity_r2scan": 5.94, "share_of_exact_exchange": 0.168, "orbitals_of_the_edges_r2scan": {"valence": {"O 2p": 0.431, "Ag 4d": 0.563}, "conduction": {"Ta 5d": 1.0}}, "gap_eV": {"r²SCAN": 2.304, "HSE06": 3.408, "dielectric-dependent hybrid": 3.41, "that hybrid with spin–orbit coupling": 3.285}, "structure_before_relaxing_A": {"symbols": ["O", "O", "O", "O", "O", "O", "O", "O", "O", "O", "O", "O", "Ta", "Ta", "Ta", "Ta", "Ag", "Ag", "Ag", "Ag"], "cell": [[5.524, 0.0, 0.0], [0.0, 5.524, 0.0], [0.0, 0.0, 7.879565]], "positions": [[1.2429, 1.5191, -0.197003], [4.0049, 1.2429, 0.197003], [1.5191, 4.2811, -0.197003], [4.2811, 4.0049, 0.197003], [0.276181, 0.0, 1.969891], [2.485819, 2.762, 1.969891], [1.5191, 1.2429, 4.136785], [4.2811, 1.5191, 3.74278], [1.2429, 4.0049, 4.136785], [4.0049, 4.2811, 3.74278], [-0.276181, 0.0, 5.909673], [3.038181, 2.762, 5.909673], [0.0, 0.0, 0.0], [2.762, 2.762, 0.0], [0.0, 0.0, 3.939782], [2.762, 2.762, 3.939782], [2.762, 0.0, 1.969891], [0.0, 2.762, 1.969891], [2.762, 0.0, 5.909673], [0.0, 2.762, 5.909673]]}, "structure_after_relaxing_A": {"symbols": ["O", "O", "O", "O", "O", "O", "O", "O", "O", "O", "O", "O", "Ta", "Ta", "Ta", "Ta", "Ag", "Ag", "Ag", "Ag"], "cell": [[5.524, 0.0, 0.0], [0.0, 5.524, 0.0], [0.0, 0.136939, 7.888269]], "positions": [[1.178247, 1.719462, 7.688302], [3.940247, 1.179477, 0.199967], [1.583753, 4.481462, 7.688302], [4.345753, 3.941477, 0.199967], [0.27963, 0.034235, 1.972067], [2.48237, 2.796235, 1.972067], [1.583753, 1.247947, 4.144102], [4.345753, 1.650993, 3.744168], [1.178247, 4.009947, 4.144102], [3.940247, 4.412993, 3.744168], [5.24437, 0.102704, 5.916202], [3.04163, 2.864704, 5.916202], [0.0, 0.0, 0.0], [2.762, 2.762, 0.0], [0.0, 0.06847, 3.944135], [2.762, 2.83047, 3.944135], [2.748372, 0.034235, 1.972067], [0.013628, 2.796235, 1.972067], [2.775628, 0.102704, 5.916202], [-0.013628, 2.864704, 5.916202]]}}], "superlattice": {"thicknesses_A": {"AgTaO₃": 21.7, "NaNbO₃": 25.2}, "atoms_held": [1, 3, 6, 8, 11, 14, 17, 20, 23, 26, 29, 31, 34, 36, 39, 42, 45, 48, 51, 53, 56, 59, 63, 66, 70, 73, 76, 79, 82, 85, 89, 92, 95, 98, 102, 105, 108, 111, 115, 118], "structure_before_relaxing_A": {"symbols": ["O", "O", "O", "O", "O", "O", "O", "O", "O", "O", "O", "O", "O", "O", "O", "O", "O", "O", "O", "O", "O", "O", "O", "O", "O", "O", "O", "O", "O", "O", "O", "O", "O", "Ta", "Ta", "Ta", "Ta", "Ta", "Ta", "Ta", "Ta", "Ta", "Ta", "Ta", "Ag", "Ag", "Ag", "Ag", "Ag", "Ag", "Ag", "Ag", "Ag", "Ag", "Ag", "O", "O", "O", "O", "O", "O", "O", "O", "O", "O", "O", "O", "O", "O", "O", "O", "O", "O", "O", "O", "O", "O", "O", "O", "O", "O", "O", "O", "O", "O", "O", "O", "O", "O", "O", "O", "O", "O", "O", "Nb", "Nb", "Nb", "Nb", "Nb", "Nb", "Nb", "Nb", "Nb", "Nb", "Nb", "Nb", "Nb", "Na", "Na", "Na", "Na", "Na", "Na", "Na", "Na", "Na", "Na", "Na", "Na", "Na"], "cell": [[5.524, 0.0, 0.0], [0.0, 5.524, 0.0], [0.0, 0.376582, 46.915655]], "positions": [[1.178247, 1.959105, 46.715688], [1.178247, 1.719462, 7.688302], [1.178247, 1.856401, 15.576571], [3.940247, 1.316416, 8.088236], [3.940247, 1.453355, 15.976505], [1.583753, 4.721105, 46.715688], [1.583753, 4.481462, 7.688302], [1.583753, 4.618401, 15.576571], [4.345753, 4.078416, 8.088236], [4.345753, 4.215355, 15.976505], [0.27963, 0.034235, 1.972067], [0.27963, 0.171174, 9.860336], [0.27963, 0.308113, 17.748605], [2.48237, 2.796235, 1.972067], [2.48237, 2.933174, 9.860336], [2.48237, 3.070113, 17.748605], [1.583753, 1.247947, 4.144102], [1.583753, 1.384886, 12.032371], [1.583753, 1.521825, 19.92064], [4.345753, 1.650993, 3.744168], [4.345753, 1.787932, 11.632437], [4.345753, 1.924871, 19.520706], [1.178247, 4.009947, 4.144102], [1.178247, 4.146886, 12.032371], [1.178247, 4.283825, 19.92064], [3.940247, 4.412993, 3.744168], [3.940247, 4.549932, 11.632437], [3.940247, 4.686871, 19.520706], [5.24437, 0.102704, 5.916202], [5.24437, 0.239643, 13.804471], [3.04163, 2.864704, 5.916202], [3.04163, 3.001643, 13.804471], [3.04163, 3.138582, 21.69274], [0.0, -0.0, -0.0], [0.0, 0.136939, 7.888269], [0.0, 0.273878, 15.776538], [2.762, 2.898939, 7.888269], [2.762, 3.035878, 15.776538], [0.0, 0.06847, 3.944135], [0.0, 0.205409, 11.832404], [0.0, 0.342348, 19.720673], [2.762, 2.83047, 3.944135], [2.762, 2.967409, 11.832404], [2.762, 3.104348, 19.720673], [2.748372, 0.034235, 1.972067], [2.748372, 0.171174, 9.860336], [2.748372, 0.308113, 17.748605], [0.013628, 2.796235, 1.972067], [0.013628, 2.933174, 9.860336], [0.013628, 3.070113, 17.748605], [2.775628, 0.102704, 5.916202], [2.775628, 0.239643, 13.804471], [5.510372, 2.864704, 5.916202], [5.510372, 3.001643, 13.804471], [5.510372, 3.138582, 21.69274], [1.195829, 1.940463, 23.353751], [1.195829, 1.940463, 31.114648], [1.195829, 1.940463, 38.875545], [3.957829, 1.574701, 23.912178], [3.957829, 1.574701, 31.673075], [3.957829, 1.574701, 39.433972], [3.957829, 1.198119, 0.279214], [1.566171, 4.702463, 23.353751], [1.566171, 4.702463, 31.114648], [1.566171, 4.702463, 38.875545], [4.328171, 4.336701, 23.912178], [4.328171, 4.336701, 31.673075], [4.328171, 4.336701, 39.433972], [4.328171, 3.960119, 0.279214], [0.389009, 0.447866, 25.573188], [0.389009, 0.447866, 33.334085], [0.389009, 0.447866, 41.094982], [2.372991, 3.209866, 25.573188], [2.372991, 3.209866, 33.334085], [2.372991, 3.209866, 41.094982], [1.195829, 1.940463, 27.792626], [1.195829, 1.940463, 35.553523], [1.195829, 1.940463, 43.31442], [3.957829, 1.574701, 27.234199], [3.957829, 1.574701, 34.995096], [3.957829, 1.574701, 42.755993], [1.566171, 4.702463, 27.792626], [1.566171, 4.702463, 35.553523], [1.566171, 4.702463, 43.31442], [4.328171, 4.336701, 27.234199], [4.328171, 4.336701, 34.995096], [4.328171, 4.336701, 42.755993], [5.134991, 0.305298, 21.69274], [5.134991, 0.305298, 29.453637], [5.134991, 0.305298, 37.214534], [5.134991, 5.829298, 44.975431], [3.151009, 3.067298, 29.453637], [3.151009, 3.067298, 37.214534], [3.151009, 3.067298, 44.975431], [0.0, 0.376582, 23.632964], [0.0, 0.376582, 31.393861], [0.0, 0.376582, 39.154758], [2.762, 3.138582, 23.632964], [2.762, 3.138582, 31.393861], [2.762, 3.138582, 39.154758], [2.762, 2.762, -0.0], [0.0, 0.376582, 27.513413], [0.0, 0.376582, 35.27431], [0.0, 0.376582, 43.035207], [2.762, 3.138582, 27.513413], [2.762, 3.138582, 35.27431], [2.762, 3.138582, 43.035207], [2.787286, 0.248775, 25.573188], [2.787286, 5.772775, 33.334085], [2.787286, 5.772775, 41.094982], [5.498714, 3.010775, 25.573188], [5.498714, 3.010775, 33.334085], [5.498714, 3.010775, 41.094982], [2.736714, 0.504389, 21.69274], [2.736714, 0.504389, 29.453637], [2.736714, 0.504389, 37.214534], [2.736714, 0.504389, 44.975431], [0.025286, 3.266389, 29.453637], [0.025286, 3.266389, 37.214534], [0.025286, 3.266389, 44.975431]]}, "structure_after_relaxing_A": {"symbols": ["O", "O", "O", "O", "O", "O", "O", "O", "O", "O", "O", "O", "O", "O", "O", "O", "O", "O", "O", "O", "O", "O", "O", "O", "O", "O", "O", "O", "O", "O", "O", "O", "O", "Ta", "Ta", "Ta", "Ta", "Ta", "Ta", "Ta", "Ta", "Ta", "Ta", "Ta", "Ag", "Ag", "Ag", "Ag", "Ag", "Ag", "Ag", "Ag", "Ag", "Ag", "Ag", "O", "O", "O", "O", "O", "O", "O", "O", "O", "O", "O", "O", "O", "O", "O", "O", "O", "O", "O", "O", "O", "O", "O", "O", "O", "O", "O", "O", "O", "O", "O", "O", "O", "O", "O", "O", "O", "O", "O", "Nb", "Nb", "Nb", "Nb", "Nb", "Nb", "Nb", "Nb", "Nb", "Nb", "Nb", "Nb", "Nb", "Na", "Na", "Na", "Na", "Na", "Na", "Na", "Na", "Na", "Na", "Na", "Na", "Na"], "cell": [[5.524, 0.0, 0.0], [0.0, 5.524, 0.0], [0.0, 0.376582, 46.915655]], "positions": [[1.171853, 1.947164, 46.635033], [1.178247, 1.719462, 7.688302], [1.179616, 1.855575, 15.577988], [3.940247, 1.316416, 8.088236], [3.941836, 1.456168, 15.984607], [1.579629, 4.710111, 46.63728], [1.583753, 4.481462, 7.688302], [1.580891, 4.61597, 15.56949], [4.345753, 4.078416, 8.088236], [4.343523, 4.217362, 15.980307], [0.3088, 0.019123, 1.972639], [0.27963, 0.171174, 9.860336], [0.291721, 0.298969, 17.751728], [2.452484, 2.79403, 1.974276], [2.48237, 2.933174, 9.860336], [2.468525, 3.08062, 17.750793], [1.579139, 1.249907, 4.153475], [1.583753, 1.384886, 12.032371], [1.587019, 1.521304, 19.955462], [4.34223, 1.643447, 3.729693], [4.345753, 1.787932, 11.632437], [4.350513, 1.928266, 19.509539], [1.18299, 4.011736, 4.158595], [1.178247, 4.146886, 12.032371], [1.210522, 4.312997, 19.970105], [3.944557, 4.405982, 3.734018], [3.940247, 4.549932, 11.632437], [3.926708, 4.705019, 19.538319], [5.238525, 0.102917, 5.91518], [5.24437, 0.239643, 13.804471], [3.048177, 2.862268, 5.915981], [3.04163, 3.001643, 13.804471], [3.080759, 3.14747, 21.680209], [-0.021621, 0.114843, 0.0063], [0.0, 0.136939, 7.888269], [0.002719, 0.277312, 15.780373], [2.762, 2.898939, 7.888269], [2.764082, 3.03934, 15.776567], [0.002041, 0.063559, 3.944758], [0.0, 0.205409, 11.832404], [-0.013596, 0.300716, 19.728914], [2.76248, 2.827196, 3.942717], [2.762, 2.967409, 11.832404], [2.755293, 3.049189, 19.722044], [2.741111, 0.051342, 1.974655], [2.748372, 0.171174, 9.860336], [2.747121, 0.297706, 17.751553], [0.020836, 2.804368, 1.968497], [0.013628, 2.933174, 9.860336], [0.014968, 3.070241, 17.755323], [2.775347, 0.101068, 5.916102], [2.775628, 0.239643, 13.804471], [5.510053, 2.861655, 5.916555], [5.510372, 3.001643, 13.804471], [5.494448, 3.102325, 21.680831], [1.139901, 2.018155, 23.410406], [1.195829, 1.940463, 31.114648], [1.17251, 1.941917, 38.886703], [3.90025, 1.551222, 23.903968], [3.957829, 1.574701, 31.673075], [3.923269, 1.525145, 39.42852], [3.90116, 1.133586, 0.207083], [1.637931, 4.797762, 23.418275], [1.566171, 4.702463, 31.114648], [1.595555, 4.708065, 38.880259], [4.366353, 4.329617, 23.928145], [4.328171, 4.336701, 31.673075], [4.368656, 4.283812, 39.417625], [4.380529, 3.899296, 0.198193], [0.364635, 0.504199, 25.573847], [0.389009, 0.447866, 33.334085], [0.368038, 0.432817, 41.097169], [2.392916, 3.253327, 25.575482], [2.372991, 3.209866, 33.334085], [2.404119, 3.199241, 41.0988], [1.148392, 2.006855, 27.78534], [1.195829, 1.940463, 35.553523], [1.173387, 1.988354, 43.296343], [3.904881, 1.551442, 27.237983], [3.957829, 1.574701, 34.995096], [3.93969, 1.547927, 42.77487], [1.61301, 4.768898, 27.779665], [1.566171, 4.702463, 35.553523], [1.63332, 4.767746, 43.30591], [4.379934, 4.313704, 27.234035], [4.328171, 4.336701, 34.995096], [4.384978, 4.294366, 42.791361], [5.195962, 0.384961, 21.682934], [5.14428, 0.325591, 29.451062], [5.134991, 0.305298, 37.214534], [5.177261, 5.822565, 44.980573], [3.14263, 3.090437, 29.451913], [3.151009, 3.067298, 37.214534], [3.122532, 3.048376, 44.983483], [0.03982, 0.224296, 23.638464], [0.0, 0.376582, 31.393861], [-0.032923, 0.49987, 39.155318], [2.737955, 2.990825, 23.645033], [2.762, 3.138582, 31.393861], [2.785337, 3.26766, 39.151642], [2.770249, 2.885603, -0.001159], [0.030119, 0.235552, 27.50733], [0.0, 0.376582, 35.27431], [-0.137024, 0.376939, 43.015873], [2.731769, 2.996576, 27.510018], [2.762, 3.138582, 35.27431], [2.632466, 3.193477, 43.063882], [2.806725, 0.127006, 25.573232], [2.787286, 5.772775, 33.334085], [2.695837, 5.882599, 41.111087], [5.481658, 2.887926, 25.578489], [5.498714, 3.010775, 33.334085], [5.495572, 3.05506, 41.111021], [2.795745, 0.22335, 21.620095], [2.76983, 0.437614, 29.482518], [2.736714, 0.504389, 37.214534], [2.692889, 0.604636, 44.994884], [-0.008095, 3.201813, 29.484105], [0.025286, 3.266389, 37.214534], [-0.03129, 3.311251, 44.983891]]}}, "run_times": ["r²SCAN relaxation of a strained layer in the DFT code, 4 runs (20 atoms): 31 to 98 s each on 16 vCPUs (AMD EPYC, Intel Xeon).", "r²SCAN bands and permittivity of a strained layer in the DFT code, 2 runs (20 atoms): 47 to 121 s each on 16 vCPUs (AMD EPYC, Intel Xeon).", "r²SCAN, HSE06, dielectric-dependent hybrid and spin–orbit levels of a strained layer in the DFT code, 2 runs (20 atoms): 78 to 86 s each on 16 vCPUs (AMD EPYC).", "r²SCAN relaxation of the superlattice (120 atoms): 464 s on 16 vCPUs (Intel Xeon)."]}